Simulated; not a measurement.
{"subject": "a clean grain boundary", "material": "Ru (hcp)", "boundary": "(40-41)[1-210] symmetric tilt boundary", "method": "Plane-wave PAW DFT in our DFT code, at 0 K, without vibrations or spin–orbit coupling. The cell is a periodic bicrystal of 98 atoms, with two equivalent boundaries about 14 Å apart. r²SCAN relaxed its atoms (to 0.01 eV/Å, from a shaken start in place of the program's test for saddles) and its third vector, with the other two held at r²SCAN's bulk lattice. The boundary's energy is the bicrystal's excess over the perfect crystal, on the same k-points in the plane. The work of separation is the energy to part one boundary into two faces in the same repeat, so it has no plastic work and no larger reconstruction. The faces are as the cut leaves them, and may keep part of the boundary. r²SCAN relaxed the faces on a coarser mesh, and their energy is on the bicrystal's. The values in PBEsol and RPBE are single points on r²SCAN's structures, scaled evenly to each method's own bulk volume. The bicrystal's mesh has 72 k-points, a Gaussian smearing of 0.15 eV is extrapolated to none, and the smooth cutoff's middle is 450 eV in r²SCAN, 450 eV in PBEsol and 450 eV in RPBE. The search for lower electronic states was on for these energies.", "search": "Potentials only proposed the structures. 1,336 trials, many with annealing, varied the grains' slide and the boundary's number of atoms, in repeats of up to 2 coincidence cells. Most ran on the learned potential NEP89, and the learned potential PET-MAD ranked the best. The first two searches, which were independent, ended on the same energy. r²SCAN relaxed 4 candidates, and this is the lowest that ended soundly, or the simplest within 0.003 J/m² plus 0.7% of it. The cut is the weakest that the potential found among 78 flat and wavy ones, with the two weakest compared in r²SCAN.", "lab_check": "This sort missed its lab check, of clean boundaries in metals. The median of three of our higher-energy boundaries stood for a polycrystal. The energies were measured hot, and ours are at 0 K. Works of separation are unchecked.", "our_tests": "These are of samples from all our crystals. Of 62 boundaries searched again, about three times as long and from other seeds, 4 fell by 3 to 5% in energy and no other by over 1%. In 30, grains 1.7 times as thick changed the energy by 1.3% on average (at most 6.5%), and the excess volume by 0.03 Å (10% of its mean). Relaxing 13 again, with no symmetry and the program's own tolerances and test for saddles, left 12 within 0.5%, while one grain of the other transformed. On six, VASP's r²SCAN was within 3% of our DFT code's in the work of separation, and in the energy within 4%, or 0.003 J/m² for a twin of 0.02.", "geometry": {"relation": "The upper grain is the lower one turned by 180° about the boundary's normal.", "disorientation_deg": 16, "lower_grain's_directions": {"x": "[1-210]", "y": "[10-1-8]"}, "r²SCAN_lattice_constants_A": [2.704, 2.704, 4.262], "in_series": ["symmetric tilt about [1-210], at 164° (the tilt angle, which is 0° on (0001))", "twins by 180° about the boundary's normal"]}, "boundary_energy_J_m2": {"r²SCAN": 1.8, "PBEsol": 1.888, "RPBE": 1.632}, "work_of_separation_J_m2": {"r²SCAN": 4.86, "PBEsol": 5.24, "RPBE": 4.07}, "agreement": "The methods agree on the sign of the boundary's energy, and span 14% of r²SCAN's value. The methods agree on the sign of the work of separation, and span 24% of r²SCAN's value.", "r²SCAN_form": {"about": "A bond joins atoms within 3.24 Å. An atom is disturbed if its nearest shells, of twelve or more atoms, lie, as a root mean square, over a tenth of the shortest bond from their places in either grain. A hole's radius is the distance from its middle to the nearest nucleus. Counts are for one boundary.", "excess_volume_A3_per_A2": 0.23, "repeat_in_coincidence_cells": 1, "repeat's_area_A2": 46.5, "the_boundary's_plane_is": "no mirror or glide plane", "disturbed_atoms_per_nm2": 36.5, "net_bonds_missing_per_nm2": 12.9, "bonds_cut_in_separation_per_nm2": 47.3, "shortest_distances_A": {"bicrystal": {"Ru–Ru": 2.44}, "bulk": {"Ru–Ru": 2.64}}, "roomiest_hole's_radius_A": {"bicrystal": 2.16, "bulk": 1.89}}, "r²SCAN_sites": {"about": "The 12 most disturbed of the boundary's unlike sites, and then the bulk's.", "columns": ["element", "height_over_the_boundary_A", "in_each_repeat", "bonds", "shortest_bond_A", "mean_bond_A", "voronoi_volume_A3", "bader_charge_e"], "rows": [["Ru", -1.62, 1, 11, 2.54, 2.66, 14.1, 0.01], ["Ru", 0.09, 1, 12, 2.44, 2.67, 13.4, 0.01], ["Ru", -0.01, 1, 11, 2.64, 2.73, 15.1, -0.01], ["Ru", -1.96, 1, 12, 2.65, 2.76, 15.0, -0.01], ["Ru", 1.56, 1, 10, 2.64, 2.7, 15.3, -0.01], ["Ru", 0.83, 1, 11, 2.54, 2.66, 13.9, 0.01], ["Ru", 1.12, 1, 12, 2.56, 2.75, 14.7, 0.02], ["Ru", -1.05, 1, 11, 2.52, 2.65, 13.9, 0.0], ["Ru", 2.24, 1, 11, 2.54, 2.63, 13.4, -0.04], ["Ru", -2.27, 1, 11, 2.44, 2.62, 13.0, 0.01], ["Ru", -2.57, 1, 11, 2.63, 2.68, 14.2, -0.01], ["Ru", 1.05, 1, 11, 2.52, 2.6, 12.8, -0.03], ["Ru", "bulk", null, 12, 2.64, 2.67, 13.5, 0.0]]}, "r²SCAN_other_forms": [{"repeat_in_coincidence_cells": 1, "boundary_energy_J_m2": 1.801, "excess_volume_A3_per_A2": 0.22}, {"repeat_in_coincidence_cells": 1, "boundary_energy_J_m2": 1.819, "excess_volume_A3_per_A2": 0.25}], "r²SCAN_structure": {"about": "The relaxed bicrystal, in Cartesian Å. One boundary lies at z = 14.44, and the other at about 0.", "cell": [[2.704, 0.0, 0.0], [-1.352, 17.209, 0.0], [0.0, 0.0, 28.881]], "atoms": ["Ru 2.03 3.35 0.09", "Ru 0.68 1.14 0.83", "Ru 0.68 7.82 0.93", "Ru 0.68 11.96 1.05", "Ru -0.68 14.20 1.12", "Ru 2.03 5.64 1.56", "Ru -0.68 9.86 1.80", "Ru 0.68 3.39 2.24", "Ru -0.68 16.37 2.48", "Ru 2.03 1.32 3.09", "Ru -0.68 12.08 3.23", "Ru 2.03 7.79 3.42", "Ru 0.68 14.34 3.48", "Ru 0.68 9.99 4.10", "Ru 2.03 3.58 4.42", "Ru 0.68 5.81 4.59", "Ru 0.68 16.60 4.84", "Ru 0.68 12.37 5.42", "Ru 0.68 1.58 5.43", "Ru 0.68 8.11 5.86", "Ru -0.68 14.59 5.87", "Ru -0.68 10.32 6.42", "Ru 0.68 3.90 6.65", "Ru 2.03 6.12 6.93", "Ru -0.68 16.89 7.19", "Ru -0.68 12.66 7.68", "Ru 2.03 1.89 7.72", "Ru 0.68 14.90 8.18", "Ru 2.03 8.42 8.23", "Ru 0.68 10.64 8.75", "Ru 2.03 4.22 8.91", "Ru 0.68 6.44 9.31", "Ru 2.03 0.01 9.55", "Ru 0.68 12.97 9.97", "Ru 0.68 2.21 10.09", "Ru -0.68 15.19 10.49", "Ru 0.68 8.78 10.58", "Ru -0.68 10.96 11.05", "Ru 0.68 4.53 11.19", "Ru 2.03 6.80 11.59", "Ru 0.68 0.28 11.87", "Ru -0.68 13.23 12.17", "Ru 2.03 2.48 12.48", "Ru 0.68 15.39 12.82", "Ru -0.68 9.22 12.97", "Ru 2.03 4.97 13.39", "Ru 0.68 11.49 13.70", "Ru 0.68 7.20 13.88", "Ru 0.68 1.05 14.43", "Ru -0.68 13.86 14.53", "Ru 0.68 16.07 15.27", "Ru 0.68 9.39 15.37", "Ru 0.68 5.25 15.49", "Ru 2.03 3.01 15.56", "Ru -0.68 11.57 16.00", "Ru 2.03 7.35 16.24", "Ru 0.68 13.81 16.68", "Ru 2.03 0.84 16.92", "Ru -0.68 15.89 17.53", "Ru 2.03 5.13 17.67", "Ru -0.68 9.42 17.86", "Ru 0.68 2.87 17.92", "Ru 0.68 7.22 18.54", "Ru -0.68 13.63 18.86", "Ru 0.68 11.40 19.03", "Ru 0.68 0.61 19.28", "Ru 0.68 4.84 19.87", "Ru 0.68 15.63 19.87", "Ru 0.68 9.10 20.30", "Ru 2.03 2.62 20.31", "Ru 2.03 6.89 20.86", "Ru 0.68 13.31 21.09", "Ru -0.68 11.09 21.37", "Ru 2.03 0.32 21.63", "Ru 2.03 4.55 22.12", "Ru -0.68 15.32 22.16", "Ru 0.68 2.31 22.62", "Ru -0.68 8.79 22.67", "Ru 0.68 6.56 23.19", "Ru -0.68 12.99 23.36", "Ru 0.68 10.76 23.75", "Ru -0.68 17.20 23.99", "Ru 0.68 4.24 24.41", "Ru 0.68 15.00 24.53", "Ru 2.03 2.02 24.94", "Ru 0.68 8.43 25.02", "Ru 2.03 6.25 25.49", "Ru 0.68 12.68 25.63", "Ru -0.68 10.40 26.03", "Ru 0.68 16.93 26.31", "Ru 2.03 3.98 26.61", "Ru -0.68 14.73 26.92", "Ru 0.68 1.82 27.26", "Ru 2.03 7.99 27.41", "Ru -0.68 12.24 27.83", "Ru 0.68 5.72 28.14", "Ru 0.68 10.01 28.32", "Ru 0.68 16.16 28.87"]}, "notes_on_the_results": {"doubts": ["In r²SCAN the cleaved cell is spin-polarised."]}, "run_times": ["search for the boundary's low forms, on the learned potential NEP89 (in LAMMPS) and the learned potential PET-MAD, 2 runs: 561 to 1,133 s each on 16 vCPUs (AMD EPYC).", "r²SCAN relaxation of the bulk, in our DFT code (2 atoms): 21 s on 16 vCPUs (AMD EPYC).", "r²SCAN relaxation of one form of the boundary, with single points of it and of the perfect crystal, in our DFT code, 3 runs (96 to 98 atoms): 500 to 542 s each on 16 vCPUs (AMD EPYC, Intel Xeon).", "r²SCAN relaxation of one form of the boundary, with single points of it and of the perfect crystal, in our DFT code (190 atoms): 1,016 s on 32 vCPUs (AMD EPYC).", "r²SCAN single points of the bicrystal and the perfect crystal, in our DFT code, 3 runs (96 to 98 atoms): 2,659 to 2,998 s each on 16 vCPUs (AMD EPYC, Intel Xeon).", "search for the weakest cut, on the learned potential PET-MAD (98 atoms): 76 s on 16 vCPUs (AMD EPYC).", "r²SCAN relaxation and single point of the cleaved cell, in our DFT code, 2 runs (98 atoms): 4,160 to 7,314 s each on 32 vCPUs (AMD EPYC, Intel Xeon).", "PBEsol relaxation of the bulk, in our DFT code (2 atoms): 17 s on 16 vCPUs (AMD EPYC).", "PBEsol single points of the bicrystal and the perfect crystal, in our DFT code (98 atoms): 1,131 s on 16 vCPUs (AMD EPYC).", "PBEsol single point of the cleaved cell, in our DFT code (98 atoms): 1,047 s on 32 vCPUs (Intel Xeon).", "RPBE relaxation of the bulk, in our DFT code (2 atoms): 17 s on 16 vCPUs (AMD EPYC).", "RPBE single points of the bicrystal and the perfect crystal, in our DFT code (98 atoms): 1,241 s on 16 vCPUs (AMD EPYC).", "RPBE single point of the cleaved cell, in our DFT code (98 atoms): 1,442 s on 32 vCPUs (AMD EPYC)."]}